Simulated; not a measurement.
{"formula": "CaCuP2O7", "space_group": "P2_1/c", "property": "relaxed structure and ground state", "method": {"name": "RPBE", "program": "dft", "in_general": "The crystal is relaxed with density functional theory in a plane-wave PAW code, using RPBE, a GGA functional, with spin. DFT starts from a learned potential's guess (PET-MAD or PET-OMat) where that lies near the starting structure, and from the starting structure too where the guess goes far. A few collinear magnetic orders are tried wherever a moment survives, and the relaxation keeps the starting symmetry unless such an order lowers it. All this is at 0 K, for perfectly ordered crystals, without zero-point energy, spin–orbit coupling, a Hubbard U or long-range dispersion forces."}, "structure": {"cell": {"a": 5.4, "b": 8.262, "c": 13.689, "beta": 110.6}, "sites": [["Ca", "4e", 0.0245, 0.1854, 0.2337], ["Cu", "4e", 0.3239, 0.6411, 0.61], ["P", "4e", 0.3237, 0.2037, 0.0173], ["P", "4e", 0.417, 0.0287, 0.6693], ["O", "4e", 0.1154, 0.1979, 0.9081], ["O", "4e", 0.1897, 0.0425, 0.7117], ["O", "4e", 0.2504, 0.101, 0.0988], ["O", "4e", 0.3172, 0.1069, 0.5537], ["O", "4e", 0.3285, 0.6205, 0.7627], ["O", "4e", 0.3865, 0.6684, 0.4745], ["O", "4e", 0.5005, 0.6462, 0.1575]], "relaxed_in": "RPBE", "starting_structure": "a measured one from the Crystallography Open Database", "before_relaxation": {"space_group": "P2_1/c", "cell": {"a": 5.21, "b": 8.057, "c": 13.285, "beta": 111.73}, "sites": [["Ca", "4e", 0.0114, 0.1772, 0.2236], ["Cu", "4e", 0.3122, 0.6406, 0.6102], ["P", "4e", 0.3276, 0.202, 0.016], ["P", "4e", 0.4125, 0.028, 0.6648], ["O", "4e", 0.1157, 0.1867, 0.9033], ["O", "4e", 0.1818, 0.045, 0.7071], ["O", "4e", 0.2519, 0.1021, 0.0995], ["O", "4e", 0.3106, 0.1067, 0.5465], ["O", "4e", 0.3269, 0.6207, 0.7653], ["O", "4e", 0.3735, 0.6662, 0.4715], ["O", "4e", 0.4934, 0.6492, 0.1542]]}}, "values": {"volume_Å3_per_atom": 12.99, "density_g_per_cm3": 3.22, "formation_energy_eV_per_atom": -2.021, "band_gap_eV": 0.91, "least_direct_gap_eV": 0.91, "magnetic_order": "antiferromagnetic", "net_spin_moment_μB_per_formula_unit": 0.0, "largest_atomic_spin_moment_μB": 0.65}, "measured": ["Measured at an unlisted temperature: a = 5.210 Å, b = 8.057 Å, c = 13.285 Å and β = 111.73° (Riou and Goreaud, Acta Crystallographica C, 1990; COD 1001428). The relaxed volume is 10.4% larger. In the measured cell, the relaxed fractional coordinates put every atom within 0.15 Å of its measured place."], "notes_on_the_results": {"notes": ["Relaxed CaCuP₂O₇: space group P2_1/c, 44 atoms in the primitive cell, 12.99 Å³ per atom, 3.22 g/cm³", "Neighbours: Ca has 8 O at 2.46 to 2.96 Å. Cu has 5 O (4 at 2.00 to 2.09 and 1 at 2.34 Å) [distorted CuO₅ square pyramid]. P1 and P2 have 4 O at 1.52 to 1.65 Å. O1 has 1 P at 1.52 Å, 1 Cu at 2.34 Å and 1 Ca at 2.46 Å. O2 has 1 P at 1.54 Å and 2 Ca at 2.46 and 2.48 Å. O3 and O6 have 1 P at 1.56 Å, 1 Cu at 2.01 to 2.03 Å (P–O–Cu 116 to 120°) and 1 Ca at 2.64 to 2.94 Å. O4 has 2 P at 1.62 and 1.65 Å (130° apart). O5 has 1 P at 1.56 Å, 1 Cu at 2.09 Å (P–O–Cu 110°) and 2 Ca at 2.51 and 2.96 Å. O7 has 1 P at 1.54 Å, 1 Cu at 2.00 Å (P–O–Cu 137°) and 1 Ca at 2.49 Å. The shortest Ca–Cu distance is 3.61 Å.", "Formation energy: −2.021 eV per atom, from fcc Ca (space group Fm-3m), fcc Cu (space group Fm-3m), black P (space group Cmce; measured enthalpies usually start from red P or else from white P, which lies higher) and O₂ molecules.", "Magnetism: antiferromagnetic, with no net moment. Spins are parallel out to 5.40 Å, and opposed in all of the Cu–Cu pairs at 5.50 Å and in none at 7.00 Å. The spins form (001) layers 2.8 to 3.6 Å apart, two up and two down. The moments within atomic spheres, whose radii are about 0.4 of each atom's shortest bond and so grow with it, are Cu ±0.65, O3 ±0.06, O5 ±0.04, O6 ±0.07, O7 ±0.05 μB.", "This is the lowest state found from 14 collinear starts. On the structure relaxed from parallel spins, rougher runs with fewer k-points give the states these energies in meV per Cu, by the share of Cu–Cu pairs that are opposed: this order (none at 4.40 Å, none at 4.71 Å and all at 5.50 Å), −1.4; all at 4.40 Å, none at 4.71 Å and all at 5.50 Å, −1.0; none at 4.40 Å, none at 4.71 Å and half at 5.50 Å, −0.6; all at 4.40 Å, none at 4.71 Å and half at 5.50 Å, −0.2; parallel, 0. With the full k-points, and relaxed only where that promised a gain, this state lies 1.4 meV per Cu below parallel spins. Relaxing this order promised next to no gain, so its structure is the one to which the parallel start relaxed. The list leaves out further states, from −0.2 up.", "Band gap (RPBE): 0.91 eV, direct, at the zone-boundary point k = (0.5, 0.5, −0.5). Here k is in the reciprocal axes of the conventional cell."]}, "run_times": {"this_calculation": ["The learned potential PET-MAD, first guess at the structure, which DFT may not use (44 atoms): 16 s on 4 vCPUs (Intel Xeon).", "RPBE single point, 21 runs (spin-polarised): from 9 s (44 atoms, 24 k-points) to 85 s (44 atoms, 72 k-points) on 16 vCPUs, summing to 8.9 min.", "RPBE single point (44 atoms, 24 k-points, light settings): 42 s on 4 vCPUs (Intel Xeon).", "RPBE relaxation (44 atoms, 36 k-points, spin-polarised, 9 steps): 29 s on 16 vCPUs (AMD EPYC).", "RPBE single point with band energies, 2 runs (44 atoms, 72 k-points, spin-polarised): 60 s (bands at 76 k-points) and 88 s (bands at 156 k-points) on 16 vCPUs (AMD EPYC).", "Together these used 3.2 vCPU-hours."]}}